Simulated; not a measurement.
{"step": "Al(C2H5)Br2* → Al(C2H5)Br* + Br*", "face": "Al₃Ti(110)", "about": "Part of a network of reactions for the thermal atomic layer deposition of Al3Ti on itself. The slab was cut from the crystal at rev-vdW-DF2's lattice (a = 3.833, c = 8.610 Å), and is 8.1 Å thick, with its lowest 57% of atoms held and Al outermost. In rev-vdW-DF2 it had the lowest surface energy of 23 endings of 9 low-index faces that aren't polar, each in its smallest cell, at chemical potentials midway between those of the film's equilibria with its two neighbouring solids. In rev-vdW-DF2's tests of this slab with Cl, CO and an adatom, a finer k-mesh than the energies' moved an energy of adsorption by up to 0.03 eV (1.9%), a wider cell (where the site was the same) by 0.007 eV (0.5%), and more held layers by 0.07 eV (4.5%), where the percentages are of those energies' mean size.", "method": "Plane-wave PAW DFT in our DFT code. rev-vdW-DF2 made the structures and vibrations, from starts that learned potentials proposed, and r²SCAN+rVV10, optB88-vdW and RPBE are single points on those structures. optB88-vdW is close kin to rev-vdW-DF2, so their agreement shows little, and RPBE has no dispersion, so it binds large fragments too weakly. A star marks what is adsorbed. Each fragment is alone in its cell on a clean face, where a film that grows is crowded and rough. Energies are electronic, with no zero-point energy unless they say so. The slab is Al66Ti18, with its lowest 48 atoms held, in a cell of 1.40 nm² by 25 Å, with a dipole correction. Its k-mesh is 2×2 shifted for structures and 3×3 shifted for energies, which are extrapolated from a Gaussian smearing of 0.2 eV. Each energy had a search for lower electronic states. rev-vdW-DF2's also tested for a magnet, and the other methods have spin only where it found one. Wavenumbers are with the slab held still, so by the reduced mass the stretch of a bond to one of its atoms is too low, by up to about half where that atom is much the lighter. Reactants and products are each at their lowest found, and apart, from runs that aren't among those timed here. Free molecules and solids were relaxed in rev-vdW-DF2 too, in cells and meshes of their own, and each method has one cutoff for them and the slab. Atoms count as bonded within 1.22 times the sum of their covalent radii plus 0.1 Å, and hollows of different stacking aren't told apart.", "search": "The learned potential PET-MAD began 18 scans and 40 guesses with the bonds half made, and refined the lowest, which it also tried at 24 other places. Another learned potential climbed from 32 copies of the lowest tops. DFT tried 4 of the lowest paths, and a lower one may exist. Moves between sites and conformers are taken to be faster than the step. One calculator jumped between all these structures, which is the likely cause of any warning on its trajectory's energy.", "known_errors": ["Against 15 barriers of small molecules on Ru, Rh, Ir and NiAl, derived from measurements (three are those of functionals that match molecular beams, one of them RPBE), the mean absolute error was 0.41 eV (46% of the mean size) in rev-vdW-DF2, 0.50 (55%) in r²SCAN+rVV10, 0.35 (39%) in optB88-vdW and 0.16 (18%) in RPBE. On average rev-vdW-DF2 put the 7 from the gas 0.56 eV (77%) too low, the 5 splittings on the surface 0.29 eV (31%) too low and the 3 recombinations 0.28 eV (22%) too high. In rev-vdW-DF2, 29 differences between them of over 0.2 eV (0.87 on average) were 58% off, and 86% had the right sign. So rev-vdW-DF2 missed our pass mark (0.2 eV and 25%, with differences under 50% off and 85% right in sign). RPBE met it. Trends between faces are barely tested. No measured case had a halogen, a precursor or a large ligand, or was on Mo or a silicide.", "In all 26 whole reactions that were checked against tabulated enthalpies (of metal halides, carbonyls and RuO₄), all four methods put the way from the gaseous precursor to the film too far uphill, by a mean 1.6 to 1.9 eV a molecule (47% to 57% of the mean size). Their spread doesn't show this error, and how it's shared among the steps is unknown.", "A random 162 steps were searched again on PET-MAD alone, about three times as hard and from another seed. In rev-vdW-DF2 its top was over 0.1 eV lower (about 14% of a typical barrier) in 24, and that much higher in 11. Only 10 of the lower ones were converged saddles that lead to the products, and those were at most 0.5 eV lower.", "As a test of the program alone, VASP made r²SCAN+rVV10 single points on the same structures for 1099 steps of smaller fragments without spin. Its barriers differed from our DFT code's by a mean 0.004 eV (0.6% of their mean size), and by at most 0.03."], "outcome": "The top is a saddle that was converged on DFT's forces, with a negative curvature along its mode. DFT relaxations from its two sides gave the structures before and after it. Those could stop at 0.05 eV/Å, so either may be a shelf and no true minimum.", "top_above_the_reactants_eV": {"rev-vdW-DF2": 0.1, "r²SCAN+rVV10": 0.12, "optB88-vdW": 0.11, "RPBE": 0.09, "range": "0.03 eV, 29% of their mean size (0.02 eV without RPBE)"}, "top_above_the_free_molecule_eV": {"rev-vdW-DF2": -1.83, "r²SCAN+rVV10": -1.9, "optB88-vdW": -1.82, "RPBE": -0.83, "range": "1.07 eV, 67% of their mean size (0.08 eV without RPBE)", "signs": "agree"}, "reaction_energy_eV": {"rev-vdW-DF2": 0.13, "r²SCAN+rVV10": 0.13, "optB88-vdW": 0.14, "RPBE": 0.02, "range": "0.12 eV, 114% of their mean size (0.01 eV without RPBE)", "signs": "too near zero to tell"}, "rates": {"about": "By transition-state theory, at kT/h over the highest in free energy of the top and the two sides, with no tunnelling, diffusion or count of equivalent paths. Where two fragments meet, a constant is per site, and is to be multiplied by both coverages. The adsorbate's atoms vibrate harmonically on a rigid slab, with imaginary modes and those under 50 cm⁻¹ raised to that, which understates the entropy of what is loosely bound.", "°C": [200, 300, 400], "forward": {"rev-vdW-DF2_zero_point_change_to_the_top_eV": -0.01, "rev-vdW-DF2_prefactor_over_the_top_at_300_°C_per_s": "3.0e+12", "log10_rate_constant_per_s": {"rev-vdW-DF2": [11.5, 11.7, 11.8], "r²SCAN+rVV10": [11.3, 11.5, 11.7], "optB88-vdW": [11.4, 11.6, 11.7], "RPBE": [11.6, 11.7, 11.8], "range": [0.3, 0.2, 0.1], "range_without_RPBE": [0.2, 0.2, 0.1]}}, "backward": {"rev-vdW-DF2_zero_point_change_to_the_top_eV": 0.0, "rev-vdW-DF2_prefactor_over_the_top_at_300_°C_per_s": "9.4e+11", "log10_rate_constant_per_s": {"rev-vdW-DF2": [12.3, 12.2, 12.2], "r²SCAN+rVV10": [12.1, 12.1, 12.1], "optB88-vdW": [12.4, 12.3, 12.2], "RPBE": [11.2, 11.3, 11.4], "range": [1.2, 1.0, 0.8], "range_without_RPBE": [0.3, 0.2, 0.1]}}, "from_the_gas": {"about": "Of an ideal gas that is trapped at every collision, and then either leaves or takes this step, on 15 sites a nm².", "collisions_per_site_and_s_at_10_Pa": [5500.0, 5000.0, 4600.0], "log10_chance_per_collision": {"rev-vdW-DF2": [0.0, 0.0, 0.0], "r²SCAN+rVV10": [0.0, 0.0, 0.0], "optB88-vdW": [0.0, 0.0, 0.0], "RPBE": [0.0, 0.0, -0.1], "range": [0.0, 0.0, 0.1], "range_without_RPBE": [0.0, 0.0, 0.0]}}}, "in_rev-vdW-DF2": {"apart": {"Al(C2H5)Br2*": "Al to 4 Al and 1 Ti; Br to 1 Al (×2)", "Al(C2H5)Br*": "Al to 4 Al and 1 Ti; Br to 1 Al", "Br*": "Br to 2 Al"}, "along_the_path": {"before": {"eV_against_the_top_on_the_structures_mesh": -0.09, "parting_Al1–Br2_Å": 2.65, "bonded": "Al to 4 Al and 1 Ti; Br to 1 Al (×2)"}, "top": {"eV_against_the_top_on_the_structures_mesh": 0.0, "parting_Al1–Br2_Å": 3.24, "bonded": "Al to 4 Al and 1 Ti; Br to 2 Al; Br to 1 Al"}, "after": {"eV_against_the_top_on_the_structures_mesh": -0.02, "parting_Al1–Br2_Å": 3.64, "bonded": "Al to 4 Al and 1 Ti; Br to 2 Al; Br to 1 Al"}}, "at_the_top": {"bonds_to_the_slab_Å": {"Al1–Ti(s)": [2.69], "Al1–Al(s)": [2.93, 2.95, 2.95, 2.99], "Br2–Al(s)": [2.48, 2.95], "Br3–Al(s)": [2.51]}, "own_bonds_Å": {"Al1–Br3": 2.6, "Al1–C4": 1.99, "C4–C7": 1.54}, "bader_charge_e": -1.21, "bader_charges_e": {"Al1": 1.06, "Br2": -0.76, "Br3": -0.81, "C4": -0.65, "C7": 0.02}, "work_function_eV": {"clean": 4.3, "with_it": 4.57}, "d_band_centre_of_the_bonded_atoms_when_clean_eV": 1.23, "largest_move_of_a_slab_atom_Å": 0.11, "wavenumbers_cm-1": "35i 30 40 51 63 78 98 126 139 145 185 211 245 265 571 606 892 929 971 1160 1203 1357 1386 1436 1450 2896 2903 2946 2964 2973", "structure_Å": "Al1 0.00 0.00 1.44; Br2 2.36 -2.02 2.34; Br3 1.36 1.89 2.59; C4 -1.01 -0.62 3.04; H5 -0.35 -0.51 3.91; H6 -1.20 -1.71 2.95; C7 -2.33 0.13 3.25; H8 -3.02 0.00 2.40; H9 -2.86 -0.22 4.16; H10 -2.17 1.21 3.37; Ti(s) 0.05 -0.02 -1.25; Al(s) -1.34 -2.21 -0.06; Al(s) 1.47 2.17 0.09; Al(s) 1.41 -2.18 0.05; Al(s) -1.32 2.14 -0.06; Al(s) 4.16 -2.17 0.01"}}, "notes": ["No barrier was sought between the gas and its adsorbed state.", "In optB88-vdW the top lies below the reactants or the products, so the barrier is only the rise to the higher of those."], "run_times": ["a search for a fragment's poses with the learned potential PET-MAD (94 atoms): 693 s on 16 vCPUs (AMD EPYC).", "a search for a step's saddles with the learned potential PET-MAD (94 atoms): 532 s on 16 vCPUs (AMD EPYC).", "rev-vdW-DF2 search for a saddle and its ends in our DFT code, with the learned potential PET-MAD choosing the steps, 2 runs (94 atoms): 188 to 723 s each on 16 vCPUs (AMD EPYC, Intel Xeon).", "rev-vdW-DF2 relaxation of a slab in our DFT code (84 atoms): 22 s on 16 vCPUs (AMD EPYC).", "rev-vdW-DF2 single point on a slab in our DFT code, with a search for lower electronic states, 3 runs (84 to 94 atoms): 16 to 228 s each on 16 vCPUs (AMD EPYC).", "r²SCAN+rVV10 single point on a slab in our DFT code, with a search for lower electronic states, 2 runs (84 to 94 atoms): 87 to 154 s each on 16 vCPUs (AMD EPYC, Intel Xeon).", "optB88-vdW single point on a slab in our DFT code, with a search for lower electronic states, 2 runs (84 to 94 atoms): 23 to 37 s each on 16 vCPUs (AMD EPYC).", "RPBE single point on a slab in our DFT code, with a search for lower electronic states, 2 runs (84 to 94 atoms): 21 to 34 s each on 16 vCPUs (AMD EPYC).", "searches for saddles and their ends with a learned potential, and not DFT (94 atoms): 33 s on one shared H100.", "rev-vdW-DF2 force constants of an adsorbate by finite differences in our DFT code, 2 runs (94 atoms): 422 to 582 s each on 16 vCPUs (AMD EPYC, Intel Xeon)."]}